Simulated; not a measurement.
{"step": "IrF6* + Si* → IrF5* + SiF*", "covered_by": "Si*, 4 in the cell, or 3.7 a nm²", "face": "Ir(211)", "about": "Part of a network of reactions for the thermal atomic layer deposition of Ir on itself. The slab was cut from the crystal at rev-vdW-DF2's lattice (a = 3.859 Å), and is 8.5 Å thick, with its lowest 50% of atoms held. It has (111) terraces three atoms wide, between (100) steps. In rev-vdW-DF2's tests of this slab with Cl, CO and an adatom, a finer k-mesh than the energies' moved an energy of adsorption by up to 0.008 eV (0.4%), a wider cell (where the site was the same) by 0.009 eV (0.5%), and more held layers by 0.02 eV (1.2%), where the percentages are of those energies' mean size.", "method": "Plane-wave PAW DFT in our DFT code. rev-vdW-DF2 made the structures and vibrations, from starts that learned potentials proposed, and r²SCAN+rVV10, optB88-vdW and RPBE are single points on those structures. optB88-vdW is close kin to rev-vdW-DF2, so their agreement shows little. RPBE has no dispersion, so it binds large fragments too weakly, to the slab and to each other. A star marks what is adsorbed. Energies are electronic, with no zero-point energy unless they say so. PET-MAD ran with D3 dispersion. The slab is Ir72, with its lowest 36 atoms held, in a cell of 1.09 nm² by 25 Å, with a dipole correction. Its k-mesh is 2×2 shifted for structures and 3×3 shifted for energies, which are extrapolated from a Gaussian smearing of 0.2 eV. Each energy had a search for lower electronic states. rev-vdW-DF2's also tested for a magnet, and the other methods have spin only where it found one. In a bond or a structure the slab's atoms are marked (s) and the layer's (l), and z is from the slab's highest atom under the layer alone. Atoms count as bonded within 1.22 times the sum of their covalent radii plus 0.1 Å, and hollows of different stacking aren't told apart. Wavenumbers are with the slab held still, so by the reduced mass the stretch of a bond to one of its atoms is too low, by up to about half where that atom is much the lighter. The layer is held still too, so the stretch of a heavy atom's bond to one of its light atoms can be several times too low. The layer serves as the surface. Its atoms stay near their places in the lowest arrangement found in which all touch the slab, and none of the slab's moves by over about 1.8 Å. Each energy is taken against that layer alone. Whatever the equation names is added to the whole layer. Whether such a layer would form, or last at a process's temperature, isn't tested here. Each reactant and product is at its lowest found, in a cell of its own with the whole layer.", "the_layer_alone_in_rev-vdW-DF2": {"copies_by_their_bonds": {"Si to 5 Ir": 4}, "contacts_of_bonding_length_between_copies": {"Si–Si": 2}}, "search": "The learned potential PET-MAD began 36 scans and 80 guesses with the bonds half made, and refined the lowest. DFT tried 1 of its lowest paths, and a lower one may exist. Moves between sites are taken to be faster than the step.", "known_errors": ["Against 15 barriers of small molecules on Ru, Rh, Ir and NiAl, derived from measurements (three are those of functionals that match molecular beams, one of them RPBE), the mean absolute error was 0.41 eV (46% of the mean size) in rev-vdW-DF2, 0.50 (55%) in r²SCAN+rVV10, 0.35 (39%) in optB88-vdW and 0.16 (18%) in RPBE. On average rev-vdW-DF2 put the 7 from the gas 0.56 eV (77%) too low, the 5 splittings on the surface 0.29 eV (31%) too low and the 3 recombinations 0.28 eV (22%) too high. In rev-vdW-DF2, 29 differences between them of over 0.2 eV (0.87 on average) were 58% off, and 86% had the right sign. So rev-vdW-DF2 missed our pass mark (0.2 eV and 25%, with differences under 50% off and 85% right in sign). RPBE met it. Trends between faces are barely tested. No measured case had a halogen, a precursor or a large ligand, or was on Mo or a silicide.", "In all 26 whole reactions that were checked against tabulated enthalpies (of metal halides, carbonyls and RuO₄), all four methods put the way from the gaseous precursor to the film too far uphill, by a mean 1.6 to 1.9 eV a molecule (47% to 57% of the mean size). Their spread doesn't show this error, and how it's shared among the steps is unknown.", "That check is of clean faces. Among spectators only two values were checked, water's binding among O on Ru and CO's barrier to burning among O on Rh (with 0.44 of a layer, against the measured 0.5), and the mean absolute error was 0.18 eV (20% of the mean size) in rev-vdW-DF2, 0.33 (37%) in r²SCAN+rVV10, 0.18 (21%) in optB88-vdW and 0.27 (30%) in RPBE. These are too few for a pass.", "A lower arrangement may exist. A fragment that is no step's reactant has seldom had such a start.", "Of 161 random states and tops on covered faces, a search twice as long from another seed found one lower by over 0.1 eV for 29 (18%), by 1.12 eV at most, and only a higher one for 25. It found one for 1 of the 2 that had none.", "In 14 random cases with no spin in the narrower cells, VASP's r²SCAN+rVV10 gave the saddles' heights over their two ends within 0.008 eV of this program's on average (1.0% of their mean size), and 0.04 eV at worst."], "outcome": "On the lowest proposed path DFT couldn't converge this step's saddle, so the barrier is only an estimate, which may be too high or too low. The top is no stationary point: DFT relaxed it with its reacting coordinates held where PET-MAD's path was highest, and with springs on any other bond within the adsorbate that was about to part. ", "in_rev-vdW-DF2": {"apart": {"IrF6*": "F to 1 Si (×2); F to 1 Ir", "Si*": "Si to 5 Ir and 2 Si"}, "at_the_top": {"bonds_to_the_slab_Å": {"Ir1–Si(l)": [2.97], "F3–Ir(s)": [2.13], "F6–Si(l)": [1.66], "F7–Si(l)": [1.63], "Si8–Ir(s)": [2.47, 2.48, 2.53, 2.54, 2.62], "Si8–Si(l)": [2.76, 2.86]}, "own_bonds_Å": {"Ir1–F2": 1.9, "Ir1–F3": 2.08, "Ir1–F4": 1.88, "Ir1–F5": 1.86, "Ir1–F6": 2.24}, "bader_charge_e": -1.43, "bader_charges_e": {"Ir1": 1.55, "F2": -0.52, "F3": -0.58, "F4": -0.52, "F5": -0.49, "F6": -0.82, "F7": -0.87, "Si8": 0.82}, "work_function_eV": {"the_layer_alone": 5.35, "with_it": 6.52}, "wavenumbers_cm-1": "16i 27 57 73 88 103 113 131 180 186 208 232 251 259 267 275 290 360 377 557 576 603 613 652", "structure_Å": "Ir1 0.00 0.00 3.12; F2 -1.80 0.62 3.07; F3 -1.03 -1.50 2.10; F4 1.20 1.10 4.06; F5 0.59 -1.50 4.04; F6 0.00 1.90 1.94; F7 2.76 -0.14 1.76; Si8 4.04 -2.01 0.51; Si(l) -0.48 1.28 0.48; Ir(s) -0.59 -1.15 0.05; Si(l) 1.68 -0.58 0.63; Ir(s) 5.12 -2.79 -1.58; Ir(s) 3.00 -1.04 -1.50; Ir(s) 5.43 -0.24 -0.65; Ir(s) 1.62 -2.84 -0.01; Ir(s) 3.77 -4.47 0.00; Si(l) 6.22 -3.86 0.49"}}, "notes": ["The equation's Si* is a further atom on the whole layer, which is often bound more weakly than the layer's own, and its coverage isn't the layer's. Handing the same piece to the layer's own atoms is another step, the plain splitting.", "IrF6* is taken as it lands from the gas, with no full bond from its Ir to the slab. A form with one may be much lower, and may be the one in which it lands on another face.", "The two faces' tops are bound in unlike ways, so their difference includes a change of path."], "doubts": ["Some of these results are doubtful; see the notes after them."], "notes_on_the_results": {"doubts": ["On PET-MAD 27 of 112 starts of IrF6* broke up, so it may split as it lands. Its state is only the lowest that stayed whole."]}, "run_times": ["a search for a fragment's layers with the learned potential PET-MAD (98 atoms): 3,565 s on 16 vCPUs (AMD EPYC).", "anneals by molecular dynamics, and relaxations with a learned potential, and not DFT (76 atoms): 135 s on one shared H100.", "relaxations with a learned potential, and not DFT (76 atoms): 1 s on one shared H100.", "rev-vdW-DF2 relaxation of a slab in our DFT code, 5 runs (76 atoms): 76 to 102 s each on 16 vCPUs (AMD EPYC, Intel Xeon).", "rev-vdW-DF2 single point on a slab in our DFT code, with a search for lower electronic states, 3 runs (76 to 84 atoms): 57 to 603 s each on 16 vCPUs (AMD EPYC, Intel Xeon).", "a search for a fragment's poses with the learned potential PET-MAD (83 atoms): 2,106 s on 16 vCPUs (Intel Xeon).", "a search for a step's saddles with the learned potential PET-MAD (84 atoms): 4,421 s on 16 vCPUs (Intel Xeon).", "rev-vdW-DF2 search for a saddle and its ends in our DFT code, with the learned potential PET-MAD choosing the steps (84 atoms): 6,848 s on 16 vCPUs (AMD EPYC).", "r²SCAN+rVV10 single point on a slab in our DFT code, with a search for lower electronic states, 2 runs (76 to 84 atoms): 185 to 527 s each on 16 vCPUs (AMD EPYC, Intel Xeon).", "optB88-vdW single point on a slab in our DFT code, with a search for lower electronic states, 2 runs (76 to 84 atoms): 46 to 58 s each on 16 vCPUs (AMD EPYC).", "RPBE single point on a slab in our DFT code, with a search for lower electronic states, 2 runs (76 to 84 atoms): 56 to 72 s each on 16 vCPUs (AMD EPYC, Intel Xeon).", "rev-vdW-DF2 force constants of an adsorbate by finite differences in our DFT code, 2 runs (84 atoms): 833 to 944 s each on 16 vCPUs (Intel Xeon)."]}